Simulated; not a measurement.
{"series": "Cr adatoms on faces of Au", "what_changes": "the face", "about": "These values are gathered from the members' own records, and the series may have further members that aren't given here. A pair of members is compared in the methods that have both. The methods disagree on it if two put it in opposite orders, each by more than any stated margin, and it's otherwise too close to tell if one is within that margin. Signs are counted likewise. A percentage is null where the mean size is within the margin. Agreement between methods doesn't show that they're right.", "quantities": [{"quantity": "barrier for hopping, in the easiest direction, in eV", "methods_and_checks": ["Plane-wave PAW in the DFT code. Sites and paths were searched on a learned potential that was corrected to each member's first method, and were converged in every semilocal one, while any hybrid's values are single points. A barrier for hopping is the highest saddle on the lowest route that was found from the adatom's lowest site to a copy of it, less that site's energy. On flat faces, mostly of metals, r²SCAN+rVV10's barriers have a median error of 26% against 87 measurements, which misses our mark of 20%."], "members": [{"member": "Au(100)", "r²SCAN+rVV10": 0.69, "PBEsol": 0.795, "RPBE": 0.659}, {"member": "Au(111)", "r²SCAN+rVV10": 0.065, "PBEsol": 0.077, "RPBE": 0.046}], "agreement": {"margin": 0.02, "all methods": {"on_each_member's_sign": {"agree": 2, "disagree": 0}, "on_each_pair's_order": {"agree": 1, "disagree": 0}}, "PBEsol against r²SCAN+rVV10": {"on_each_member's_sign": {"agree": 2, "disagree": 0}, "on_each_pair's_order": {"agree": 1, "disagree": 0}, "mean_difference": 0.0585, "mean_absolute_difference_as_percent_of_the_mean_size": 15.5, "mean_absolute_difference_in_changes_between_members_as_percent_of_their_mean_size": 14.9}, "RPBE against r²SCAN+rVV10": {"on_each_member's_sign": {"agree": 2, "disagree": 0}, "on_each_pair's_order": {"agree": 1, "disagree": 0}, "mean_difference": -0.025, "mean_absolute_difference_as_percent_of_the_mean_size": 6.6, "mean_absolute_difference_in_changes_between_members_as_percent_of_their_mean_size": 1.9}}}, {"quantity": "adsorption energy, in eV", "methods_and_checks": ["Plane-wave PAW in the DFT code. Sites and paths were searched on a learned potential that was corrected to each member's first method, and were converged in every semilocal one, while any hybrid's values are single points. An adsorption energy is from the clean slab and the free atom, and is negative where the atom binds. Against 26 measured adsorption energies of metal atoms, nearly all on metals, r²SCAN+rVV10's median error is 26% (0.53 eV; always guessing the measured median gives 15%), and it binds too strongly in 21. That misses our mark of 10%."], "members": [{"member": "Au(100)", "r²SCAN+rVV10": -2.96, "PBEsol": -3.208, "RPBE": -2.429}, {"member": "Au(111)", "r²SCAN+rVV10": -2.482, "PBEsol": -2.689, "RPBE": -1.986}], "agreement": {"margin": 0.02, "all methods": {"on_each_member's_sign": {"agree": 2, "disagree": 0}, "on_each_pair's_order": {"agree": 1, "disagree": 0}}, "PBEsol against r²SCAN+rVV10": {"on_each_member's_sign": {"agree": 2, "disagree": 0}, "on_each_pair's_order": {"agree": 1, "disagree": 0}, "mean_difference": -0.228, "mean_absolute_difference_as_percent_of_the_mean_size": 8.4, "mean_absolute_difference_in_changes_between_members_as_percent_of_their_mean_size": 8.6}, "RPBE against r²SCAN+rVV10": {"on_each_member's_sign": {"agree": 2, "disagree": 0}, "on_each_pair's_order": {"agree": 1, "disagree": 0}, "mean_difference": 0.514, "mean_absolute_difference_as_percent_of_the_mean_size": 18.9, "mean_absolute_difference_in_changes_between_members_as_percent_of_their_mean_size": 7.3}}}]}